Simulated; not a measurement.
{"reaction": "GaMe2(OiPr) + NH3 → GaMe(NH2)(OiPr) + CH4", "what": "Exchange of Me in isopropoxodimethylgallium with NH3, in the gas", "ligands": {"Me": "methyl", "OiPr": "isopropoxo", "NH2": "amido"}, "about": "Each species is calculated as one uncharged molecule in vacuum, in its lowest form found, whatever its form in a real solid, liquid or vapour. Molecules are chosen to fill series, and some have never been made.", "series": ["Exchange of Me in MMe2(OiPr) with NH3, in the gas", "Exchange of Me in GaMe2Z with NH3, in the gas", "Exchange of Me in GaMe2(OiPr) with a co-reactant, in the gas"], "method": {"program": "The DFT code, in Gaussian basis sets, with all electrons and scalar relativity (X2C).", "structures": "Shapes, conformers and spins were searched with the learned potential OrbMol-v2. The lowest few of each spin were then relaxed in PBE0-D3(BJ), which also gave the harmonic vibrations. That used x2c-TZVPPall on C and H, and the energies' basis on other atoms.", "energies": "Single points on those structures, each with a search for lower electronic states, in x2c-TZVPPall (quadruple zeta from K on) with added diffuse functions, and with no counterpoise correction. Open shells are unrestricted, and so is a singlet where that lowers it. Each species has the spin that is lowest in ωB97M-V, which is the main method. ωB97M(2) is a double hybrid.", "CCSD(T)": "On restricted Hartree–Fock orbitals, in x2c-TZVPPall, plus MP2's change on going to x2c-QZVPPall with added diffuse functions. Hf to Hg instead have cc-pwCVTZ-PP and cc-pwCVQZ-PP, with core potentials. The valence is correlated, with any shells just under it, and the rest is frozen. It isn't extrapolated to a complete basis.", "thermal_terms": "An ideal gas at 1 bar, of rigid rotors with PBE0-D3(BJ)'s unscaled harmonic vibrations. The entropy of modes under about 100 cm⁻¹ is damped by Grimme's formula. Only one conformer counts, so entropies and free energies of floppy molecules are rough. All the methods share these terms, and the spin–orbit shift.", "charges_and_bond_orders": "Intrinsic charges and spin populations come from the DFT code's own form of intrinsic atomic orbitals, and bond orders are Wiberg–Mayer indices in similar orbitals.", "spin_orbit_coupling": "Only degenerate radicals' first-order lowering is counted, from their PBE0 orbitals, or for a free atom from the DFT code's built-in PBE atom."}, "check_against_measurements": "This reaction counts as unchecked, as the check had too few cases like it. On 30 measured exchange enthalpies (nearly all the mean, per ligand, of replacing all of a centre's halides, methyls or hydrides with HF or water), ωB97M-V is off by a mean of 5 kJ/mol (11%), and passes the marks that were set beforehand.", "check_of_the_search": "Of 139 random reactions that were searched again, with 2.5 times the effort and other random starts, 0 of 263 species and 2 of 32 saddles came out over 4 kJ/mol lower. The largest fall in a barrier was 41 kJ/mol (13%). The reaction enthalpies moved by a mean of 0.1 kJ/mol (0.04%). That leaves out 1 whose repeat hadn't ended.", "products_less_reactants": {"enthalpy_at_298_K_kJ_per_mol": {"ωB97M-V": -49.4, "PBE0-D3(BJ)": -47.4, "r²SCAN-D4": -51.9, "ωB97M(2)": -51.9, "CCSD(T)": -52.1}, "agreement": "The 5 values agree on its sign. They span 5 kJ/mol, or 10% of ωB97M-V's.", "its_parts_kJ_per_mol": {"ωB97M-V electronic energy": -49.0, "spin–orbit shift": 0.0, "PBE0-D3(BJ) zero-point energy": -0.3, "heating to 298 K": -0.1}, "PBE0-D3(BJ)_entropy_at_298_K_J_per_mol_K": -5, "ωB97M-V_Gibbs_energy_at_1_bar_kJ_per_mol": {"298 K": -48, "500 K": -48, "700 K": -47}, "D3(BJ)_dispersion's_part_of_PBE0's_value_kJ_per_mol": 0.9}, "barrier": {"path": "One step, in the reactant's spin, in which one molecule of the co-reactant binds to the centre, and passes a hydrogen to the leaving ligand's donor atom. No other mechanism was searched, and one may be faster. Any complex of the two reactants isn't calculated here. Where a Lewis acid meets a base such as NH3 or H2O, the barrier from their complex can be higher by 100 kJ/mol or more.", "search": "It's the lowest found in 32 tries with the learned potential OrbMol-v2, refined in PBE0-D3(BJ). Only the potential's own saddle, which lies close by, was followed downhill to both sides.", "check_against_measurements": "This kind of step is unchecked, as the check had no such case. A check on 9 measured activation energies (of β-hydride elimination from alkyls of B, Al and Ga, and of the decay of SiH4, Si2H6 and GeH4) missed its marks, as only 5 gave a saddle in PBE0. With ωB97M-V added for such saddles, 9 of the same cases give one, and ωB97M-V is off by a mean of 10 kJ/mol (6.3%), and most on Si2H6, whose saddle lies under its products. Its changes between like molecules are 83% off, and too few are clear for a verdict.", "from_the_separate_reactants_to_the_saddle_without_tunnelling": {"enthalpy_at_298_K_kJ_per_mol": {"ωB97M-V": 89.7, "PBE0-D3(BJ)": 76.7, "r²SCAN-D4": 70.4, "ωB97M(2)": 92.2, "CCSD(T)": 91.0}, "agreement": "The 5 values agree on its sign. They span 22 kJ/mol, or 24% of ωB97M-V's.", "its_parts_kJ_per_mol": {"ωB97M-V electronic energy": 99.4, "spin–orbit shift": 0.0, "PBE0-D3(BJ) zero-point energy": -5.1, "heating to 298 K": -4.6}, "PBE0-D3(BJ)_entropy_at_298_K_J_per_mol_K": -158, "ωB97M-V_Gibbs_energy_at_1_bar_kJ_per_mol": {"298 K": 137, "500 K": 169, "700 K": 200}, "D3(BJ)_dispersion's_part_of_PBE0's_value_kJ_per_mol": -10.0}, "saddle_in_PBE0-D3(BJ)": {"imaginary_wavenumber_cm⁻¹": 1513, "breaking": [{"bond": "N–H", "length_Å": 1.335, "order": 0.4}, {"bond": "Ga–C", "length_Å": 2.251, "order": 0.34}], "forming": [{"bond": "C–H", "length_Å": 1.415, "order": 0.39}, {"bond": "Ga–N", "length_Å": 1.963, "order": 0.58}], "moving_hydrogen's_intrinsic_charge_e": 0.29, "centre's_intrinsic_charge_e": 1.07, "atoms_Å": "Ga 0.000 0.000 0.000; C -0.937 -1.398 0.977; H -1.997 -1.405 0.720; H -0.846 -1.245 2.053; H -0.516 -2.375 0.736; C -1.060 1.970 0.253; H -0.602 1.943 1.250; H -0.789 2.953 -0.142; H -2.141 1.922 0.394; C 3.971 0.094 0.944; C 2.497 -0.028 1.278; C 2.128 0.831 2.477; O 1.760 0.342 0.139; H 4.215 -0.528 0.082; H 4.210 1.130 0.695; H 4.595 -0.215 1.786; H 2.293 -1.080 1.538; H 2.722 0.566 3.355; H 2.299 1.885 2.246; H 1.074 0.706 2.741; N -0.416 0.424 -1.871; H -0.828 1.341 -0.994; H 0.373 0.660 -2.458; H -1.088 -0.116 -2.398"}}, "rates": {"method": "Transition-state theory for this one path, with no tunnelling or recrossing, for a free precursor molecule in 100 Pa of the co-reactant. It's capped where the step or its reverse would outrun the collisions of hard spheres 5 Å across. Where the two bind by over about 90 kJ/mol, most of the precursor can be held as their complex, and reacts more slowly than this. It's the forward rate alone, in the high-pressure limit, so a small molecule at a reactor's pressure can be far slower, and a surface far faster. The rates aren't checked against measurements, and an error of 10 kJ/mol changes one 8-fold at 300 °C. The methods share their entropies, whose error can be tenfold too, and isn't in the spread.", "200 °C": {"log10_of_the_rate_per_s": {"ωB97M-V": -8.2, "PBE0-D3(BJ)": -6.8, "r²SCAN-D4": -6.1, "ωB97M(2)": -8.5, "CCSD(T)": -8.3}, "spread_across_methods_in_powers_of_ten": 2.4, "in_ωB97M-V": {"set_by": "the saddle", "ΔH_kJ_per_mol": 91, "log10_of_the_prefactor_of_exp(−ΔH/RT)_per_s": 1.8}}, "300 °C": {"log10_of_the_rate_per_s": {"ωB97M-V": -6.4, "PBE0-D3(BJ)": -5.2, "r²SCAN-D4": -4.6, "ωB97M(2)": -6.6, "CCSD(T)": -6.5}, "spread_across_methods_in_powers_of_ten": 2.0, "in_ωB97M-V": {"set_by": "the saddle", "ΔH_kJ_per_mol": 92, "log10_of_the_prefactor_of_exp(−ΔH/RT)_per_s": 2.0}}, "400 °C": {"log10_of_the_rate_per_s": {"ωB97M-V": -5.1, "PBE0-D3(BJ)": -4.1, "r²SCAN-D4": -3.6, "ωB97M(2)": -5.3, "CCSD(T)": -5.2}, "spread_across_methods_in_powers_of_ten": 1.7, "in_ωB97M-V": {"set_by": "the saddle", "ΔH_kJ_per_mol": 93, "log10_of_the_prefactor_of_exp(−ΔH/RT)_per_s": 2.1}}}, "species": [{"species": "GaMe2(OiPr)", "name": "isopropoxodimethylgallium", "formula": "C5H13GaO", "spin": "singlet", "starts_relaxed": {"by the learned potential": 32, "by DFT, until clearly higher": 2}, "in_PBE0-D3(BJ)": {"bonds_to_the_centre": [{"ligand": "Me", "count": 2, "distances_Å": {"Ga–C": 1.953}, "bond_order": 0.87, "relaxed_force_constant_N_per_m": 234, "ligand's_intrinsic_charge_e": -0.3}, {"ligand": "OiPr", "count": 1, "distances_Å": {"Ga–O": 1.792}, "bond_order": 0.85, "relaxed_force_constant_N_per_m": 340, "ligand's_intrinsic_charge_e": -0.44}], "angles_degrees": {"C–Ga–C": [130], "C–Ga–O": [112, 118]}, "centre's_charge_e": {"intrinsic": 1.03, "Bader": 1.47}, "dipole_moment_D": 1.54, "highest_filled_level_eV": -7.43, "orbital_gap_eV": 7.0, "zero_point_energy_kJ_per_mol": 444.9, "entropy_at_298_K_J_per_mol_K": 447, "strongest_harmonic_infrared_bands_[cm⁻¹,km/mol]": [[657, 54], [778, 82], [1022, 101], [1166, 114], [3129, 92]], "atoms_Å": "Ga 0.000 0.000 0.000; C -0.622 -1.696 0.742; H -1.449 -2.101 0.159; H -0.984 -1.539 1.762; H 0.180 -2.434 0.781; C -0.998 1.466 -0.796; H -1.690 1.895 -0.069; H -0.316 2.246 -1.135; H -1.590 1.118 -1.644; C 4.060 -0.262 -0.044; C 2.712 -0.562 0.582; C 2.753 -0.419 2.093; O 1.763 0.319 0.026; H 4.007 -0.366 -1.129; H 4.356 0.764 0.185; H 4.830 -0.940 0.333; H 2.449 -1.605 0.344; H 3.500 -1.082 2.535; H 2.998 0.610 2.362; H 1.782 -0.666 2.531"}}, {"species": "NH3", "name": "ammonia", "formula": "H3N", "smiles": "N", "spin": "singlet"}, {"species": "GaMe(NH2)(OiPr)", "name": "amido(isopropoxo)(methyl)gallium", "formula": "C4H12GaNO", "spin": "singlet", "starts_relaxed": {"by the learned potential": 32, "by DFT, until clearly higher": 3}, "in_PBE0-D3(BJ)": {"bonds_to_the_centre": [{"ligand": "Me", "count": 1, "distances_Å": {"Ga–C": 1.934}, "bond_order": 0.9, "relaxed_force_constant_N_per_m": 254, "ligand's_intrinsic_charge_e": -0.27}, {"ligand": "NH2", "count": 1, "distances_Å": {"Ga–N": 1.809}, "bond_order": 1.0, "relaxed_force_constant_N_per_m": 347, "ligand's_intrinsic_charge_e": -0.34}, {"ligand": "OiPr", "count": 1, "distances_Å": {"Ga–O": 1.785}, "bond_order": 0.82, "relaxed_force_constant_N_per_m": 353, "ligand's_intrinsic_charge_e": -0.45}], "angles_degrees": {"C–Ga–N": [126], "C–Ga–O": [118], "N–Ga–O": [115]}, "centre's_charge_e": {"intrinsic": 1.06, "Bader": 1.6}, "dipole_moment_D": 1.64, "highest_filled_level_eV": -7.14, "orbital_gap_eV": 6.62, "zero_point_energy_kJ_per_mol": 417.7, "entropy_at_298_K_J_per_mol_K": 448, "strongest_harmonic_infrared_bands_[cm⁻¹,km/mol]": [[116, 114], [705, 103], [780, 87], [1023, 104], [1166, 118]], "atoms_Å": "Ga 0.000 0.000 0.000; C 1.310 -0.354 1.378; H 1.878 0.544 1.623; H 0.812 -0.699 2.285; H 1.996 -1.133 1.047; N -0.941 1.529 -0.221; H -1.596 1.685 -0.966; H -0.779 2.364 0.313; C -0.978 -2.132 -3.305; C -1.324 -1.164 -2.191; C -2.713 -1.424 -1.634; O -0.351 -1.292 -1.180; H -0.993 -3.156 -2.923; H -1.691 -2.057 -4.128; H 0.022 -1.927 -3.689; H -1.304 -0.144 -2.610; H -2.762 -2.433 -1.220; H -2.952 -0.715 -0.837; H -3.475 -1.330 -2.411"}}, {"species": "CH4", "name": "methane", "formula": "CH4", "smiles": "C", "spin": "singlet"}], "run_times": ["search over shapes, conformers and spins, with the learned potential OrbMol-v2, 4 runs (4 to 20 atoms): 11 to 175 s each on 4 vCPUs (AMD EPYC).", "PBE0-D3(BJ) relaxations and vibrations, in the DFT code, 2 runs (19 to 20 atoms): 191 to 240 s each on 8 vCPUs (AMD EPYC).", "single points in four functionals, with PBE0's charges and bond orders, in the DFT code, 3 runs (19 to 24 atoms): 103 to 137 s each on 8 vCPUs (AMD EPYC).", "PBE0-D3(BJ) relaxations and vibrations, in the DFT code, 2 runs (4 to 5 atoms): 7 s each on 4 vCPUs (AMD EPYC).", "single points in four functionals, with PBE0's charges and bond orders, in the DFT code, 2 runs (4 to 5 atoms): 14 to 15 s each on 4 vCPUs (AMD EPYC).", "CCSD(T) in a triple-zeta basis, and MP2 in a quadruple-zeta one, in the DFT code, 2 runs (19 to 20 atoms): 279 to 318 s each on 16 vCPUs (AMD EPYC).", "CCSD(T) in a triple-zeta basis, and MP2 in a quadruple-zeta one, in the DFT code, 2 runs (4 to 5 atoms): 3 to 5 s each on 4 vCPUs (AMD EPYC).", "search for the saddle point, with the learned potential OrbMol-v2 (24 atoms): 660 s on 4 vCPUs (AMD EPYC).", "PBE0-D3(BJ) saddle search and vibrations, in the DFT code (24 atoms): 159 s on 8 vCPUs (AMD EPYC).", "CCSD(T) in a triple-zeta basis, and MP2 in a quadruple-zeta one, in the DFT code (24 atoms): 411 s on 32 vCPUs (AMD EPYC)."]}